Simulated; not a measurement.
{"formula": "Y5IrTe4", "space_group": "I4/mmm", "property": "Bader charges", "method": {"name": "r²SCAN+rVV10, with Bader's analysis of the density", "program": "our DFT code", "known_error": "In our tests on over 100 crystals, our DFT code's and VASP's mean charges of an element differed by 0.01 e in the median, and by about 0.3 e at most, in perchlorates, where our DFT code's match a calculation with all the electrons."}, "notes": ["Sites are numbered by element in the order of the structure's list, and are given only where an element's atoms differ by 0.05 e or more.", "A Bader charge is not an oxidation state: in a salt it's usually smaller, and in an alloy it also counts how the atoms share the space.", "Our own script averages the atoms' charges, and gives any maximum of the density on a bond between two like atoms of a non-metal or metalloid to those atoms.", "Electrons between the atoms, as in an electride, count as an atom's unless the density has a maximum there.", "The values leave out spin–orbit coupling."], "structure": {"cell": {"a": 4.244, "c": 31.032}, "sites": [["Y", "2a", 0, 0, 0], ["Y", "4e", 0, 0, 0.2101], ["Y", "4e", 0, 0, 0.4175], ["Ir", "2b", 0, 0, 0.5], ["Te", "4e", 0, 0, 0.1048], ["Te", "4e", 0, 0, 0.3094]], "relaxed_in": "r²SCAN+rVV10", "starting_structure": "a calculated one from the Alexandria database"}, "values": {"mean_charges_e": {"Y": 1.66, "Ir": -2.36, "Te": -1.48}, "charges_of_unlike_sites_e": {"Y1": 1.8, "Y2": 1.59, "Y3": 1.66, "Te1": -1.4, "Te2": -1.56}, "mean_basin_volumes_Å3": {"Y": 16.8, "Ir": 37.1, "Te": 39.6}}, "ground_state": {"method": "r²SCAN+rVV10", "program": "our DFT code", "energy_above_hull_meV_per_atom": 94, "magnetic_order": "none"}, "run_times": {"this_property": ["Our DFT code, r²SCAN+rVV10 single point with Bader charges (10 atoms, 324 k-points): 36 s on 4 vCPUs (AMD EPYC)."]}}